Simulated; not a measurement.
{"formula": "Ti2Pd3Al", "space_group": "Cmmm", "property": "relaxed structure and formation energy", "method": {"name": "r²SCAN", "program": "dft", "known_error": "On alloys and other crystals with few anions or none in our tests, it missed measured formation enthalpies by 0.05 eV per atom and volumes by 1.5% on average. Its competing phases and elements may have used any of our builds. Put on one zero, their energies agreed within 0.13 meV per atom in nine of ten, but about one magnetic run in fifty ended in another state."}, "notes": ["A learned potential took the relaxation's first steps, and DFT finished it. No distortion of lower symmetry was looked for, except any that an order of spins or orbitals brings, so the crystal may be unstable against one.", "The hull is built from a list of measured and predicted phases of these elements, in the same method. Most of those were relaxed by a learned potential and then loosely by DFT, which in a few left the potential's cell as it was.", "In our tests the cohesive energies of 22 transition metals missed by 0.4 eV per atom on average, and a compound carries its elements' errors in proportion.", "The states at the Fermi level are averaged over about 0.1 eV.", "A label such as Ti1 counts that element's sites, in the structure's order.", "The formation energy is relative to ω-Ti (lower in r²SCAN than its usual form), fcc Pd (ferromagnetic in r²SCAN, unlike the real metal; the moments lower that metal by about 10 meV per Pd atom) and fcc Al.", "Our list of phases has no other structure of this formula, so none was compared.", "r²SCAN can give a metal moments that are too large, or that the real one lacks, and can choose the wrong order."], "caution": "Some of these results are doubtful; see the notes after them.", "values": {"formation_energy_eV_per_atom": -0.675, "energy_above_hull_meV_per_atom": 26, "cohesive_energy_eV_per_atom": 4.88, "band_gap_eV": 0.0, "states_at_fermi_level_per_eV_per_atom": 0.7, "unenhanced_sommerfeld_coefficient_mJ_per_K2_per_mol_of_atoms": 1.64, "density_g_per_cm3": 8.08, "volume_Å3_per_atom": 15.13, "magnetic_order": "antiferromagnetic", "kind_of_order_is_decided_in_this_method": false, "net_moment_μB_per_formula_unit": 0.0, "dimensions_of_bonding": 3, "is_polar": false, "nearest_neighbours_Å": {"Pd–Al": 2.62, "Ti–Pd": 2.63}, "neighbours": {"Ti1": "8 Pd at 2.82 Å and 4 Ti at 2.90 Å [cuboctahedron]", "Ti2": "8 Pd (4 at 2.63 and 4 at 2.64 Å) and 4 Al at 2.93 Å [distorted cuboctahedron]", "Ti3": "8 Pd (2 at 2.80, 4 at 2.82 and 2 at 2.83 Å) and 4 Ti (2 at 2.90 and 2 at 2.94 Å) [cuboctahedron]", "Pd1": "6 Ti (2 at 2.64, 2 at 2.80 and 2 at 2.82 Å), 2 Al at 2.65 Å and 4 Pd at 2.91 Å", "Pd2": "3 Al (1 at 2.62 and 2 at 2.64 Å), 5 Ti (1 at 2.63, 3 at 2.82 and 1 at 2.83 Å) and 4 Pd (2 at 2.91 and 2 at 2.92 Å)", "Al": "8 Pd (2 at 2.62, 4 at 2.64 and 2 at 2.65 Å), 2 Al at 2.89 Å and 2 Ti at 2.93 Å [distorted cuboctahedron]"}, "lowest_mixture_of_other_formulas": [{"formula": "Pd2TiAl", "space_group": "Fm-3m", "share_of_atoms": 0.667, "formation_energy_eV_per_atom": -0.774, "structure_is_from": "the Materials Project"}, {"formula": "Ti2Pd3", "space_group": "Cmcm", "share_of_atoms": 0.208, "formation_energy_eV_per_atom": -0.616, "structure_is_from": "the Materials Project"}, {"formula": "Ti2Pd", "space_group": "I4/mmm", "share_of_atoms": 0.125, "formation_energy_eV_per_atom": -0.453, "structure_is_from": "the Materials Project"}], "energy_above_that_mixture_meV_per_atom": 26}, "structure": {"cell": {"a": 4.127, "b": 12.35, "c": 7.125}, "sites": [["Ti", "2a", 0, 0, 0], ["Ti", "2d", 0, 0, 0.5], ["Ti", "4i", 0, 0.3348, 0], ["Pd", "4l", 0, 0.5, 0.2693], ["Pd", "8n", 0, 0.1666, 0.2699], ["Al", "4j", 0, 0.3317, 0.5]], "relaxed_in": "r²SCAN", "before_relaxation": {"source": "a calculated one from the Alexandria database", "space_group": "Cmmm", "cell": {"a": 4.139, "b": 12.389, "c": 7.196}, "sites": [["Ti", "2a", 0, 0, 0], ["Ti", "2d", 0, 0, 0.5], ["Ti", "4i", 0, 0.3348, 0], ["Pd", "4l", 0, 0.5, 0.2639], ["Pd", "8n", 0, 0.1666, 0.2672], ["Al", "4j", 0, 0.3326, 0.5]]}}, "notes_on_the_results": {"notes": ["The relaxed crystal is itself among the listed phases, one from Alexandria.", "The magnetic order is undecided, since the lowest states are too close to rank with confidence."]}, "run_times": {"relaxation_and_ground_state": ["The learned potential PET-MAD, first guess at the structure, which DFT may not use (12 atoms): 15 s on 4 vCPUs (AMD EPYC).", "r²SCAN single point, 2 runs (12 atoms): 13 s (240 k-points, light settings) and 14 s (48 k-points, spin-polarised) on 4 vCPUs (AMD EPYC).", "r²SCAN single point, 22 runs (spin-polarised): from 9 s (12 atoms, 240 k-points, light settings) to 2.4 min (48 atoms, 144 k-points) on 16 vCPUs (AMD EPYC), summing to 11 min.", "r²SCAN relaxation, 3 runs (spin-polarised): from 21 s (12 atoms, 216 k-points, 6 steps) to 4.2 min (48 atoms, 144 k-points, 5 steps) on 16 vCPUs (AMD EPYC), summing to 7.2 min.", "r²SCAN single point with band energies (24 atoms, 288 k-points, bands at 130 k-points, spin-polarised): 95 s on 16 vCPUs (AMD EPYC).", "Together these used 5.3 vCPU-hours."]}}